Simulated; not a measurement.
{"formula": "Ag3Zn2In2", "space_group": "P-1", "property": "Bader charges", "method": {"name": "r²SCAN, with Bader's analysis of the density", "program": "our DFT code", "known_error": "In our tests on over 100 crystals, our DFT code's and VASP's mean charges of an element differed by 0.01 e in the median, and by about 0.3 e at most, in perchlorates, where our DFT code's match a calculation with all the electrons."}, "notes": ["A Bader charge is not an oxidation state: in a salt it's usually smaller, and in an alloy it also counts how the atoms share the space.", "Our own script averages the atoms' charges, and gives any maximum of the density on a bond between two like atoms of a non-metal or metalloid to those atoms.", "Electrons between the atoms, as in an electride, count as an atom's unless the density has a maximum there."], "caution": "The crystal's structure or ground state is in some doubt; see the notes after the results.", "values": {"mean_charges_e": {"Ag": -0.24, "Zn": 0.09, "In": 0.27}, "mean_basin_volumes_Å3": {"Ag": 19.7, "Zn": 15.6, "In": 20.6}}, "structure": {"cell": {"a": 4.745, "b": 4.966, "c": 6.03, "alpha": 89.63, "beta": 102.18, "gamma": 108.57}, "sites": [["Ag", "1a", 0, 0, 0], ["Ag", "2i", 0.2465, 0.5698, 0.2088], ["Zn", "2i", 0.1474, 0.2514, 0.5933], ["In", "2i", 0.3941, 0.8194, 0.7443]], "relaxed_in": "r²SCAN", "starting_structure": "a calculated one from the Alexandria database"}, "ground_state": {"method": "r²SCAN", "program": "our DFT code", "energy_above_hull_meV_per_atom": 92, "magnetic_order": "none"}, "notes_on_the_results": {"notes": ["The remaining notes are on the crystal's structure and ground state.", "Started from a learned potential's guess instead, DFT relaxes the crystal into another form, with space group P-1 and 19.07 Å³ per atom, which is 11 meV per atom lower, and which the energy above the hull doesn't count."]}, "run_times": {"this_property": ["Our DFT code, r²SCAN single point with Bader charges (7 atoms, 756 k-points): 19 s on 16 vCPUs (AMD EPYC)."]}}